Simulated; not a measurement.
{"step": "MoO(NH)(OH)Cl2* → Mo(NH)(OH)Cl2* + O*", "face": "β-Mo₂N(001)", "about": "Part of a network of reactions for the thermal atomic layer deposition of Mo2N on itself. The slab was cut from the crystal at rev-vdW-DF2's lattice (a = 4.244, c = 7.987 Å), and is 10.3 Å thick, with its lowest 67% of atoms held and Mo and N outermost. In rev-vdW-DF2 it had the lowest surface energy of 12 endings with the film's own formula, of 8 low-index faces that aren't polar, each in its smallest cell. In rev-vdW-DF2's tests of this slab with Cl, CO and an adatom, a finer k-mesh than the energies' moved an energy of adsorption by up to 0.03 eV (1.3%), a wider cell (where the site was the same) by 0.01 eV (0.4%), and more held layers by 0.01 eV (0.6%), where the percentages are of those energies' mean size. In rev-vdW-DF2 3.5% of the bulk crystal's phonon modes are imaginary, down to 125i cm⁻¹, so it may distort, though this slab didn't. By that functional's static energies this ending would take up more N wherever the film is stable, so a lone fragment here binds to a face that would probably be partly covered. Vibrations are taken on a rigid slab, so by the reduced mass the stretch of a bond to one of its N, other than H's, can be a quarter or more too low. The film is taken to be this form of the crystal, though it may grow in another, or be amorphous.", "method": "Plane-wave PAW DFT in our DFT code. rev-vdW-DF2 made the structures and vibrations, from starts that learned potentials proposed, and r²SCAN+rVV10, optB88-vdW and RPBE are single points on those structures. optB88-vdW is close kin to rev-vdW-DF2, so their agreement shows little, and RPBE has no dispersion, so it binds large fragments too weakly. A star marks what is adsorbed. Each fragment is alone in its cell on a clean face, where a film that grows is crowded and rough. Energies are electronic, with no zero-point energy unless they say so. The slab is Mo72N36, with its lowest 72 atoms held, in a cell of 1.08 nm² by 27.5 Å, with a dipole correction. Its k-mesh is 2×2 shifted for structures and 3×3 shifted for energies, which are extrapolated from a Gaussian smearing of 0.2 eV. Each energy had a search for lower electronic states. rev-vdW-DF2's also tested for a magnet, and the other methods have spin only where it found one. Wavenumbers are with the slab held still, so by the reduced mass the stretch of a bond to one of its atoms is too low, by up to about half where that atom is much the lighter. Reactants and products are each at their lowest found, and apart, from runs that aren't among those timed here. Atoms count as bonded within 1.22 times the sum of their covalent radii plus 0.1 Å, and hollows of different stacking aren't told apart.", "search": "The learned potential PET-MAD began 18 scans and 40 guesses with the bonds half made, and refined the lowest, which it also tried at 24 other places. Another learned potential climbed from 32 copies of the lowest tops. DFT tried 2 of the lowest paths, and a lower one may exist. Moves between sites and conformers are taken to be faster than the step. One calculator jumped between all these structures, which is the likely cause of any warning on its trajectory's energy.", "known_errors": ["Against 15 barriers of small molecules on Ru, Rh, Ir and NiAl, derived from measurements (three are those of functionals that match molecular beams, one of them RPBE), the mean absolute error was 0.41 eV (46% of the mean size) in rev-vdW-DF2, 0.50 (55%) in r²SCAN+rVV10, 0.35 (39%) in optB88-vdW and 0.16 (18%) in RPBE. On average rev-vdW-DF2 put the 7 from the gas 0.56 eV (77%) too low, the 5 splittings on the surface 0.29 eV (31%) too low and the 3 recombinations 0.28 eV (22%) too high. In rev-vdW-DF2, 29 differences between them of over 0.2 eV (0.87 on average) were 58% off, and 86% had the right sign. So rev-vdW-DF2 missed our pass mark (0.2 eV and 25%, with differences under 50% off and 85% right in sign). RPBE met it. Trends between faces are barely tested. No measured case had a halogen, a precursor or a large ligand, or was on Mo or a silicide.", "In all 26 whole reactions that were checked against tabulated enthalpies (of metal halides, carbonyls and RuO₄), all four methods put the way from the gaseous precursor to the film too far uphill, by a mean 1.6 to 1.9 eV a molecule (47% to 57% of the mean size). Their spread doesn't show this error, and how it's shared among the steps is unknown.", "A random 162 steps were searched again on PET-MAD alone, about three times as hard and from another seed. In rev-vdW-DF2 its top was over 0.1 eV lower (about 14% of a typical barrier) in 24, and that much higher in 11. Only 10 of the lower ones were converged saddles that lead to the products, and those were at most 0.5 eV lower.", "As a test of the program alone, VASP made r²SCAN+rVV10 single points on the same structures for 1099 steps of smaller fragments without spin. Its barriers differed from our DFT code's by a mean 0.004 eV (0.6% of their mean size), and by at most 0.03."], "outcome": "The top is a saddle that was converged on DFT's forces, with a negative curvature along its mode. DFT relaxations from its two sides gave the structures before and after it. Those could stop at 0.05 eV/Å, so either may be a shelf and no true minimum.", "top_above_the_reactants_eV": {"rev-vdW-DF2": 1.36, "r²SCAN+rVV10": 1.46, "optB88-vdW": 1.33, "RPBE": 1.32, "range": "0.14 eV, 10% of their mean size (0.13 eV without RPBE)"}, "reaction_energy_eV": {"rev-vdW-DF2": -0.18, "r²SCAN+rVV10": -0.08, "optB88-vdW": -0.17, "RPBE": 0.12, "range": "0.30 eV, 218% of their mean size (0.10 eV without RPBE)", "signs": "differ, but only by RPBE's"}, "rates": {"about": "By transition-state theory, at kT/h over the highest in free energy of the top and the two sides, with no tunnelling, diffusion or count of equivalent paths. Where two fragments meet, a constant is per site, and is to be multiplied by both coverages. The adsorbate's atoms vibrate harmonically on a rigid slab, with imaginary modes and those under 50 cm⁻¹ raised to that, which understates the entropy of what is loosely bound.", "°C": [200, 300, 400], "forward": {"rev-vdW-DF2_zero_point_change_to_the_top_eV": -0.02, "rev-vdW-DF2_prefactor_over_the_top_at_300_°C_per_s": "1.2e+13", "log10_rate_constant_per_s": {"rev-vdW-DF2": [-1.2, 1.3, 3.1], "r²SCAN+rVV10": [-2.3, 0.4, 2.3], "optB88-vdW": [-0.9, 1.5, 3.3], "RPBE": [-0.8, 1.7, 3.4], "range": [1.5, 1.3, 1.1], "range_without_RPBE": [1.4, 1.1, 1.0]}}, "backward": {"rev-vdW-DF2_zero_point_change_to_the_top_eV": 0.0, "rev-vdW-DF2_prefactor_over_the_top_at_300_°C_per_s": "1.7e+13", "log10_rate_constant_per_s": {"rev-vdW-DF2": [-3.2, -0.3, 1.7], "r²SCAN+rVV10": [-3.1, -0.3, 1.8], "optB88-vdW": [-2.8, 0.0, 2.0], "RPBE": [0.4, 2.7, 4.2], "range": [3.6, 3.0, 2.5], "range_without_RPBE": [0.4, 0.3, 0.3]}}}, "in_rev-vdW-DF2": {"apart": {"MoO(NH)(OH)Cl2*": "Mo to 4 Mo; Cl to 1 Mo; N to 1 Mo; O to 1 Mo (×2)", "Mo(NH)(OH)Cl2*": "Mo to 4 Mo; Cl to 1 Mo (×2); N to 1 Mo; O to 1 Mo", "O*": "O to 3 Mo"}, "along_the_path": {"before": {"eV_against_the_top_on_the_structures_mesh": -1.29, "parting_Mo1–O8_Å": 1.91, "bonded": "Mo to 4 Mo; Cl to 1 Mo; N to 1 Mo; O to 1 Mo (×2)"}, "top": {"eV_against_the_top_on_the_structures_mesh": 0.0, "parting_Mo1–O8_Å": 3.04, "bonded": "Mo to 4 Mo; Cl to 1 Mo; N to 1 Mo; O to 1 Mo (×2)"}, "after": {"eV_against_the_top_on_the_structures_mesh": -1.41, "parting_Mo1–O8_Å": 5.03, "bonded": "Mo to 4 Mo; Cl to 1 Mo (×2); N to 1 Mo; O to 1 Mo; O to 2 Mo"}}, "at_the_top": {"bonds_to_the_slab_Å": {"Mo1–Mo(s)": [2.81, 2.82, 2.91, 3.05], "Cl3–Mo(s)": [2.45], "N4–Mo(s)": [2.0], "O6–Mo(s)": [2.1], "O8–Mo(s)": [1.8]}, "own_bonds_Å": {"Mo1–Cl2": 2.34, "Mo1–Cl3": 2.53, "Mo1–N4": 1.87, "N4–H5": 1.03, "Mo1–O6": 2.05, "O6–H7": 0.98}, "bader_charge_e": -1.8, "bader_charges_e": {"Mo1": 1.43, "Cl2": -0.52, "Cl3": -0.58, "N4": -1.08, "H5": 0.39, "O6": -1.1, "H7": 0.57, "O8": -0.91}, "work_function_eV": {"clean": 4.15, "with_it": 5.06}, "d_band_centre_of_the_bonded_atoms_when_clean_eV": -0.3, "largest_move_of_a_slab_atom_Å": 0.33, "wavenumbers_cm-1": "145i 44 73 100 122 140 151 197 212 215 250 268 346 409 478 517 563 623 685 708 809 827 3368 3581", "structure_Å": "Mo1 0.00 0.00 1.79; Cl2 -0.32 0.56 4.04; Cl3 -1.75 -1.78 2.19; N4 1.34 1.31 1.72; H5 1.80 1.83 2.48; O6 1.32 -1.56 1.90; H7 0.91 -2.35 2.30; O8 -1.90 2.33 1.38; Mo(s) -1.55 -1.65 -0.25; Mo(s) 1.41 1.31 -0.27; Mo(s) -1.63 1.32 -0.08; Mo(s) 1.37 -1.63 -0.20"}}, "doubts": ["Some of these results are doubtful; see the notes after them."], "notes_on_the_results": {"doubts": ["Mo(NH)(OH)Cl2* had the program's warning on its electronic state: density in vacuum."]}, "run_times": ["a search for a fragment's poses with the learned potential PET-MAD (116 atoms): 1,591 s on 16 vCPUs (AMD EPYC).", "a search for a step's saddles with the learned potential PET-MAD (116 atoms): 1,937 s on 16 vCPUs (AMD EPYC).", "rev-vdW-DF2 search for a saddle and its ends in our DFT code, with the learned potential PET-MAD choosing the steps (116 atoms): 2,066 s on 16 vCPUs (Intel Xeon).", "rev-vdW-DF2 relaxation of a slab in our DFT code (108 atoms): 56 s on 16 vCPUs (AMD EPYC).", "rev-vdW-DF2 single point on a slab in our DFT code, with a search for lower electronic states, 3 runs (108 to 116 atoms): 31 to 1,487 s each on 16 vCPUs (AMD EPYC, Intel Xeon).", "r²SCAN+rVV10 single point on a slab in our DFT code, with a search for lower electronic states, 2 runs (108 to 116 atoms): 206 to 227 s each on 16 vCPUs (AMD EPYC).", "optB88-vdW single point on a slab in our DFT code, with a search for lower electronic states, 2 runs (108 to 116 atoms): 95 to 120 s each on 16 vCPUs (Intel Xeon).", "RPBE single point on a slab in our DFT code, with a search for lower electronic states, 2 runs (108 to 116 atoms): 122 to 145 s each on 16 vCPUs (Intel Xeon).", "searches for saddles and their ends with a learned potential, and not DFT (116 atoms): 35 s on one shared H100.", "rev-vdW-DF2 force constants of an adsorbate by finite differences in our DFT code, 2 runs (116 atoms): 456 to 469 s each on 16 vCPUs (AMD EPYC)."]}